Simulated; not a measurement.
{"formula": "BaTl2Sb", "space_group": "P4mm", "property": "plasma frequency and Fermi velocity", "method": {"name": "r²SCAN+rVV10", "program": "The DFT code and BoltzTraP2 26.3.1", "known_error": "In our tests on 28 metals, its plasma frequencies missed the measured ones by 13% in the median and were mostly too high, most of all in the magnets Fe and FeSn, at 1.7 and 2.6 times the measured."}, "notes": ["BoltzTraP2 interpolated the bands from 160 irreducible k-points. The sums over the Fermi surface are at 300 K, without spin–orbit coupling. The plasma frequency is Drude's, unscreened. All electrons are taken to have one mean free path λ, which isn't calculated. Correlations that make electrons heavier are left out."], "values": {"plasma_frequency_eV": 3.02, "rms_fermi_velocity_1e5_m_per_s": 6.85, "resistivity_times_mean_free_path_1e-16_ohm_m2": 39.2, "lowest_plasma_frequency_eV": 1.26, "highest_plasma_frequency_eV": 3.59, "resistivity_times_mean_free_path_along_best_axis_1e-16_ohm_m2": 28.7, "resistivity_times_mean_free_path_along_worst_axis_1e-16_ohm_m2": 148}, "structure": {"cell": {"a": 4.725, "c": 6.129}, "sites": [["Ba", "1a", 0, 0, 0], ["Tl", "2c", 0.5, 0, 0.4632], ["Sb", "1b", 0.5, 0.5, 0.8177]], "relaxed_in": "r²SCAN+rVV10", "starting_structure": "a calculated one from the Alexandria database"}, "ground_state": {"method": "r²SCAN+rVV10", "program": "dft", "energy_above_hull_meV_per_atom": 0, "magnetic_order": "none"}, "notes_on_the_results": {"notes": ["The plasma frequency is 3.59 eV in the ab plane and 1.26 along c, with a root mean square of 3.02. On their own k-mesh, these sums have 0.25 states per eV and atom at the Fermi level.", "The resistivity times λ is 28.7 × 10⁻¹⁶ Ω m² in the ab plane and 148 along c, with a harmonic mean of 39.2.", "The remaining notes are on the crystal's structure and ground state.", "Spin–orbit coupling takes the ground state's density of states at the Fermi level from 0.25 to 0.35 per eV per atom."]}, "run_times": {"this_property": ["r²SCAN+rVV10 single point with band energies, 2 runs (4 atoms, 360 k-points): 16 s (bands at 60 k-points) and 18 s (bands at 160 k-points) on 4 vCPUs (Intel Xeon).", "r²SCAN+rVV10 single point with band energies (4 atoms, 360 k-points, bands at 320 k-points): 11 s on 16 vCPUs (Intel Xeon).", "BoltzTraP2, band interpolation and Boltzmann transport, 2 runs (4 atoms, 2 bands): 5 s (60 irreducible k-points) and 5 s (160 irreducible k-points) on 4 vCPUs (AMD EPYC).", "Together these used 5.9 vCPU-minutes."]}}